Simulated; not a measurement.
{"formula": "NdScO3", "space_group": "Pnma", "property": "the elastic constants, and the bulk, shear and Young's moduli, in a hybrid", "method": {"name": "small strains in a hybrid, starting from the crystal as relaxed in PBE0", "program": "dft", "run_in": "PBE0", "as_run": ["The DFT code strained the relaxed crystal in PBE0. Its stresses are corrected for a coarse k-mesh by runs of r²SCAN."], "in_general": "The crystal is strained slightly along each independent direction, in the hybrid that relaxed it and its own magnetic order. Each cell's atoms are relaxed on a coarse k-mesh, and r²SCAN's change of stress on a fine one corrects for that, except in a magnetic or correlated insulator, or where a strain nearly closes r²SCAN's gap. The moduli are Hill's means at 0 K. The DFT code relaxes the crystal and each strained cell's atoms, and gives the stresses. Our own scripts combine them and fit the constants.", "caveats": ["Our PAW files hold the 4f electrons of Nd in the core, as those of a trivalent ion, so its 4f moments and levels are left out unless a method treats that shell by name."]}, "notes": ["The DFT code strained the relaxed crystal in PBE0. Its stresses are corrected for a coarse k-mesh by runs of r²SCAN."], "values": {"bulk_modulus_in_GPa": 174, "shear_modulus_in_GPa": 90, "Young's_modulus_in_GPa": 230}, "structure": {"cell": {"a": 5.791, "b": 8.008, "c": 5.57}, "sites": [["Nd", "4c", 0.0559, 0.25, 0.4842], ["Sc", "4a", 0, 0, 0], ["O", "4c", 0.4589, 0.25, 0.6087], ["O", "8d", 0.2003, 0.5576, 0.6993]], "relaxed_in": "PBE0", "starting_structure": "a measured one from the Crystallography Open Database"}, "notes_on_the_results": {"notes": ["Elastic constants in GPa (atoms relaxed under strains of about 1%, x along a and y in the plane of a and b): C₁₁ = 295, C₁₂ = 117, C₁₃ = 128, C₂₂ = 262, C₂₃ = 114, C₃₃ = 300, C₄₄ = 91.3, C₅₅ = 86.2, C₆₆ = 109.", "A polycrystal, by Hill's mean: bulk modulus 174 GPa, shear modulus 89.9 GPa, Young's modulus 230 GPa, Poisson's ratio 0.28.", "Held at the hybrid's lattice and not its own, and with its atoms relaxed, r²SCAN gives a bulk modulus of 177 GPa and a shear modulus of 89.1 GPa."]}, "run_times": {"this_calculation": ["r²SCAN relaxation in a fixed cell for the elastic constants, 7 runs (20 atoms, 72 k-points): from 18 s to 35 s (both of those: 5 steps) on 16 vCPUs, summing to 2.8 min.", "PBE0 relaxation in a fixed cell for the elastic constants, 6 runs (20 atoms, 18 k-points): from 1.7 min (4 steps) to 2.6 min (3 steps) on 16 vCPUs, summing to 13 min.", "r²SCAN single point for the elastic constants, 12 runs (20 atoms): from 6 s (18 k-points) to 22 s (72 k-points) on 4 vCPUs, summing to 2.6 min.", "Together these used 4.5 vCPU-hours."]}}